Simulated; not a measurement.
{"material": "amorphous Ga₀.₈Zn₀.₂O₁.₄ on GaN", "family": "amorphous insulators on GaN and silicon carbide", "design": {"channel": "GaN", "host": "Ga", "guest": "Zn", "share": 0.2, "nitrogen": 0}, "what": "one cell of amorphous Ga₀.₈Zn₀.₂O₁.₄", "formula": "Ga44Zn11O77", "method": "Quenched from the melt with the learned potential PET-MAD, which also gave the vibrations, and relaxed with its cell in r²SCAN (our DFT code). The gap with vibrations is from one snapshot, so its difference from the gap at rest is noisy. A gap is at Γ. It passes over one filled level for every 20 anions, and up to as many empty ones that are spread over fewer than ten atoms. The optical permittivity is from r²SCAN in VASP.", "check_against_measurements": {"summary": "Barriers for holes were compared with 18 photoemission values from three groups, mostly of simple oxides on GaN. A change of insulator within one group's values was 0.63 eV off, against 1.03 eV for predicting no change, but among the metal oxides alone it was hardly better than predicting no change. Barriers for electrons failed the same check (1.6 eV off, no better than no change), and oxynitrides, the interface's own dipole and the other properties are unchecked.", "properties": {"barrier for holes": {"bar": "missed, with an error in a change of 0.63 eV, where 0.5 was allowed and predicting no change gives 1.03", "least_change_taken_as_resolved": "0.65 eV"}}, "failed": {"barrier for electrons": "an error in a change of 1.63 eV, against a bar of 0.50 and 1.60 for predicting no change"}}, "known_limit": "Against 12 measured cases on GaN and SiC, ten of this method's conduction edges were within about 0.8 eV, as often high as low. MgO's was about 3 eV too low, and that of an oxide of Al and Ti 1.5 eV too high. So a change in the barrier for electrons between insulators was no better than predicting none.", "caveats": ["By our own rule, a cell is partly crystallised if its cations' strongest Bragg peak is over half a perfect crystal's. Glassy ones have 0.15 to 0.4 of it, and some lie between.", "The hybrid's gaps of these glasses can miss those of real films by about 2 eV either way. Silica's is 9.9 eV against a measured 8.9 (Afanas'ev and Stesmans, 2000), and MgO's barriers on GaN are 2.3 eV for holes and 0.1 for electrons, against a measured 1.2 and 2.8 (Supardan and colleagues, 2019)."], "quench_ps": 15.0, "partly_crystallised": false, "density_g_cm3": 4.638, "optical_permittivity_zz": 3.258, "gap_ev": {"r2scan": 2.257, "hse06": 3.425, "dielectric_dependent_pbe0": 4.726, "dielectric_dependent_pbe0_with_vibrations": 4.747}, "cations": {"Ga": {"anions_around": 4.295, "median_bond_angstrom": 1.872}, "Zn": {"anions_around": 4.091, "median_bond_angstrom": 1.985}}, "largest_force_left_ev_angstrom": 0.024, "structure_from_learned_potential": {"lattice_angstrom": [[12.158, 0.0, 0.0], [0.0, 12.158, 0.0], [0.0, 0.0, 12.158]], "sites_fractional": [["Ga", 0.6386, 0.5671, 0.1117], ["Ga", 0.9918, 0.6783, 0.3861], ["Ga", 0.9258, 0.5172, 0.1724], ["O", 0.3487, 0.4549, 0.6277], ["O", 0.7237, 0.4304, 0.6009], ["Ga", 0.4398, 0.185, 0.5633], ["Ga", 0.8257, 0.085, 0.5674], ["Ga", 0.1286, 0.1229, 0.8796], ["Zn", 0.6957, 0.8357, 0.1435], ["O", 0.8264, 0.2369, 0.5343], ["O", 0.4134, 0.056, 0.9313], ["Ga", 0.6605, 0.9653, 0.3955], ["O", 0.1886, 0.4679, 0.4867], ["O", 0.7735, 0.5376, 0.1759], ["O", 0.581, 0.9119, 0.0277], ["O", 0.7322, 0.6249, 0.6542], ["O", 0.0495, 0.6167, 0.7054], ["O", 0.9715, 0.0631, 0.5572], ["Ga", 0.4648, 0.3847, 0.9828], ["O", 0.1811, 0.1186, 0.3961], ["Ga", 0.9972, 0.2593, 0.0651], ["O", 0.9954, 0.0094, 0.2783], ["Zn", 0.1529, 0.9772, 0.3369], ["O", 0.202, 0.04, 0.6394], ["O", 0.122, 0.6821, 0.4628], ["Ga", 0.4481, 0.0976, 0.3045], ["O", 0.0022, 0.5486, 0.3052], ["O", 0.5691, 0.503, 0.9832], ["O", 0.084, 0.8553, 0.6469], ["Zn", 0.3644, 0.5308, 0.4908], ["O", 0.5291, 0.5078, 0.5017], ["O", 0.3054, 0.2489, 0.5783], ["O", 0.2433, 0.5655, 0.1986], ["Ga", 0.2518, 0.7488, 0.4337], ["O", 0.7332, 0.0661, 0.6781], ["O", 0.5082, 0.2444, 0.9287], ["Ga", 0.9657, 0.3037, 0.5184], ["Ga", 0.1946, 0.1522, 0.5412], ["O", 0.9248, 0.6717, 0.5304], ["O", 0.4452, 0.7207, 0.9283], ["Ga", 0.6557, 0.8824, 0.8973], ["Ga", 0.1364, 0.5514, 0.8048], ["O", 0.6618, 0.3554, 0.3675], ["O", 0.6173, 0.7081, 0.0655], ["Zn", 0.073, 0.5496, 0.5573], ["Ga", 0.1248, 0.8594, 0.9915], ["O", 0.1757, 0.015, 0.9827], ["O", 0.9476, 0.1136, 0.0293], ["O", 0.284, 0.8615, 0.8146], ["Ga", 0.9217, 0.7072, 0.9956], ["Ga", 0.2089, 0.3516, 0.8858], ["Ga", 0.9189, 0.8777, 0.2023], ["O", 0.0254, 0.041, 0.8041], ["Ga", 0.8121, 0.0493, 0.0267], ["Zn", 0.6895, 0.4999, 0.3157], ["Ga", 0.7895, 0.6871, 0.7797], ["O", 0.6721, 0.8423, 0.309], ["Ga", 0.565, 0.6299, 0.8916], ["O", 0.2268, 0.0199, 0.1911], ["O", 0.3596, 0.6546, 0.3945], ["Ga", 0.7082, 0.1164, 0.2092], ["O", 0.159, 0.4975, 0.9475], ["O", 0.9117, 0.7888, 0.326], ["Ga", 0.0556, 0.0037, 0.6601], ["O", 0.7868, 0.9576, 0.9104], ["O", 0.0098, 0.8071, 0.9115], ["Ga", 0.1614, 0.5899, 0.0736], ["O", 0.8694, 0.8062, 0.7265], ["O", 0.825, 0.196, 0.2385], ["Ga", 0.4822, 0.7906, 0.0651], ["Ga", 0.3487, 0.343, 0.2371], ["O", 0.526, 0.5571, 0.7575], ["Ga", 0.5311, 0.1174, 0.0229], ["Ga", 0.318, 0.0319, 0.0676], ["O", 0.6779, 0.1319, 0.0576], ["O", 0.5638, 0.9306, 0.7854], ["O", 0.5824, 0.9468, 0.5265], ["Zn", 0.9211, 0.9158, 0.8342], ["O", 0.8551, 0.621, 0.8949], ["O", 0.4332, 0.1101, 0.1385], ["O", 0.3623, 0.4044, 0.8693], ["O", 0.1617, 0.4108, 0.7496], ["Ga", 0.5972, 0.0143, 0.6642], ["O", 0.3721, 0.3669, 0.0943], ["O", 0.4413, 0.2517, 0.3156], ["O", 0.0941, 0.2596, 0.9416], ["O", 0.0476, 0.8953, 0.1167], ["O", 0.2597, 0.2036, 0.8357], ["O", 0.9449, 0.4509, 0.5393], ["Zn", 0.4196, 0.9274, 0.8371], ["Ga", 0.7, 0.3146, 0.51], ["O", 0.3234, 0.8311, 0.5385], ["O", 0.6039, 0.0774, 0.3063], ["Ga", 0.1212, 0.2287, 0.3088], ["Ga", 0.3013, 0.7284, 0.884], ["Ga", 0.8241, 0.547, 0.549], ["O", 0.5513, 0.2773, 0.5298], ["O", 0.0108, 0.6204, 0.0888], ["O", 0.8447, 0.7841, 0.1013], ["Ga", 0.079, 0.0439, 0.1356], ["Ga", 0.9021, 0.1173, 0.3388], ["O", 0.3942, 0.4515, 0.3381], ["O", 0.7925, 0.9795, 0.1644], ["O", 0.425, 0.9423, 0.3071], ["O", 0.551, 0.5418, 0.2303], ["O", 0.7959, 0.0349, 0.4239], ["Zn", 0.2435, 0.8786, 0.6605], ["O", 0.415, 0.7309, 0.1896], ["Zn", 0.4266, 0.9256, 0.4699], ["Zn", 0.7616, 0.7334, 0.3658], ["O", 0.4746, 0.1199, 0.7], ["Ga", 0.9855, 0.7454, 0.6502], ["Ga", 0.6093, 0.53, 0.6257], ["O", 0.0904, 0.191, 0.1657], ["O", 0.4093, 0.0838, 0.4602], ["Ga", 0.2171, 0.3733, 0.6065], ["O", 0.0977, 0.2665, 0.5832], ["O", 0.2041, 0.3459, 0.2807], ["Ga", 0.4084, 0.176, 0.8292], ["O", 0.3524, 0.8839, 0.0705], ["Ga", 0.3312, 0.8587, 0.2242], ["Ga", 0.5128, 0.3719, 0.4042], ["Ga", 0.402, 0.5937, 0.2589], ["O", 0.211, 0.8344, 0.3148], ["O", 0.6617, 0.7381, 0.8474], ["Ga", 0.3809, 0.5071, 0.7589], ["O", 0.7613, 0.5918, 0.4172], ["O", 0.988, 0.2399, 0.3805], ["O", 0.2777, 0.6184, 0.7859], ["O", 0.9574, 0.3894, 0.1089], ["O", 0.2036, 0.7258, 0.9992], ["Zn", 0.1583, 0.494, 0.3243]]}, "structure_after_r2scan": {"lattice_angstrom": [[12.072, -0.031, 0.002], [-0.031, 12.349, -0.161], [0.002, -0.161, 12.056]], "sites_fractional": [["Ga", 0.6394, 0.5624, 0.109], ["Ga", 0.9939, 0.6797, 0.385], ["Ga", 0.9264, 0.5159, 0.1692], ["O", 0.3517, 0.4545, 0.626], ["O", 0.7257, 0.4342, 0.5982], ["Ga", 0.4416, 0.1888, 0.5653], ["Ga", 0.825, 0.0903, 0.5692], ["Ga", 0.1287, 0.1214, 0.8813], ["Zn", 0.6955, 0.8362, 0.1406], ["O", 0.8258, 0.2389, 0.5351], ["O", 0.4136, 0.0581, 0.9335], ["Ga", 0.6604, 0.9645, 0.3956], ["O", 0.1901, 0.4675, 0.4863], ["O", 0.7734, 0.5324, 0.1727], ["O", 0.5833, 0.8998, 0.0326], ["O", 0.7319, 0.6281, 0.6485], ["O", 0.0523, 0.6177, 0.7074], ["O", 0.9716, 0.0669, 0.559], ["Ga", 0.4647, 0.385, 0.9806], ["O", 0.1832, 0.1202, 0.398], ["Ga", 0.9998, 0.2565, 0.0685], ["O", 0.9958, 0.0096, 0.2796], ["Zn", 0.1542, 0.9785, 0.3385], ["O", 0.2002, 0.0406, 0.6403], ["O", 0.1262, 0.6801, 0.4603], ["Ga", 0.447, 0.0995, 0.3068], ["O", 0.0038, 0.5512, 0.302], ["O", 0.5693, 0.4978, 0.9809], ["O", 0.0832, 0.8559, 0.6434], ["Zn", 0.3632, 0.533, 0.491], ["O", 0.5294, 0.5091, 0.5009], ["O", 0.3055, 0.248, 0.5861], ["O", 0.2448, 0.5654, 0.1964], ["Ga", 0.2541, 0.7508, 0.4326], ["O", 0.7327, 0.0697, 0.6806], ["O", 0.5088, 0.2453, 0.9274], ["Ga", 0.9655, 0.3067, 0.5183], ["Ga", 0.1926, 0.1531, 0.546], ["O", 0.9289, 0.6697, 0.5308], ["O", 0.4429, 0.7174, 0.9265], ["Ga", 0.6541, 0.8826, 0.8964], ["Ga", 0.137, 0.5479, 0.8047], ["O", 0.6604, 0.3568, 0.3656], ["O", 0.6157, 0.6962, 0.0532], ["Zn", 0.0749, 0.5517, 0.5552], ["Ga", 0.1257, 0.8579, 0.9898], ["O", 0.1751, 0.0139, 0.982], ["O", 0.948, 0.1122, 0.0324], ["O", 0.2817, 0.8579, 0.8164], ["Ga", 0.9203, 0.7066, 0.9948], ["Ga", 0.2067, 0.3498, 0.8844], ["Ga", 0.9192, 0.8779, 0.2051], ["O", 0.0243, 0.0383, 0.8054], ["Ga", 0.8113, 0.0494, 0.0288], ["Zn", 0.6872, 0.499, 0.3149], ["Ga", 0.7863, 0.6923, 0.7758], ["O", 0.6742, 0.8417, 0.3077], ["Ga", 0.5701, 0.6322, 0.8981], ["O", 0.2256, 0.0153, 0.1918], ["O", 0.3615, 0.655, 0.3963], ["Ga", 0.7075, 0.1126, 0.2125], ["O", 0.1594, 0.4959, 0.9474], ["O", 0.9146, 0.7899, 0.3282], ["Ga", 0.0531, 0.0017, 0.659], ["O", 0.7859, 0.9566, 0.9117], ["O", 0.0087, 0.8041, 0.9099], ["Ga", 0.1609, 0.591, 0.0725], ["O", 0.8695, 0.8073, 0.7248], ["O", 0.8246, 0.1936, 0.2405], ["Ga", 0.4807, 0.7857, 0.0644], ["Ga", 0.349, 0.3424, 0.2376], ["O", 0.5302, 0.556, 0.7608], ["Ga", 0.5266, 0.1303, 0.0263], ["Ga", 0.3175, 0.0294, 0.0681], ["O", 0.6743, 0.1277, 0.0606], ["O", 0.5616, 0.9363, 0.7889], ["O", 0.5822, 0.9476, 0.5272], ["Zn", 0.922, 0.9149, 0.8368], ["O", 0.8465, 0.6253, 0.8924], ["O", 0.4303, 0.1115, 0.142], ["O", 0.3617, 0.4029, 0.8675], ["O", 0.1609, 0.4088, 0.7488], ["Ga", 0.5962, 0.0161, 0.6667], ["O", 0.3744, 0.3595, 0.0935], ["O", 0.4386, 0.2528, 0.3195], ["O", 0.0919, 0.2582, 0.9408], ["O", 0.0454, 0.8954, 0.1142], ["O", 0.2593, 0.2018, 0.8374], ["O", 0.9458, 0.4521, 0.5354], ["Zn", 0.4176, 0.925, 0.8441], ["Ga", 0.7005, 0.3169, 0.5081], ["O", 0.3247, 0.8355, 0.5384], ["O", 0.6027, 0.0758, 0.3099], ["Ga", 0.1243, 0.2277, 0.3109], ["Ga", 0.2997, 0.7259, 0.8813], ["Ga", 0.8254, 0.5483, 0.5445], ["O", 0.5512, 0.2828, 0.5327], ["O", 0.0084, 0.6182, 0.0843], ["O", 0.8437, 0.7818, 0.1043], ["Ga", 0.0773, 0.0424, 0.1351], ["Ga", 0.9024, 0.1172, 0.3401], ["O", 0.3961, 0.4536, 0.3357], ["O", 0.7929, 0.9792, 0.1652], ["O", 0.4232, 0.9452, 0.3058], ["O", 0.5517, 0.5492, 0.2302], ["O", 0.7955, 0.0366, 0.4247], ["Zn", 0.243, 0.8817, 0.6619], ["O", 0.4133, 0.7325, 0.1898], ["Zn", 0.4253, 0.9304, 0.4693], ["Zn", 0.762, 0.7333, 0.3639], ["O", 0.4764, 0.121, 0.6994], ["Ga", 0.9886, 0.7437, 0.6538], ["Ga", 0.6105, 0.5319, 0.6261], ["O", 0.0952, 0.1879, 0.1656], ["O", 0.4111, 0.0865, 0.4617], ["Ga", 0.2189, 0.374, 0.6046], ["O", 0.0976, 0.2696, 0.5821], ["O", 0.2035, 0.3458, 0.2814], ["Ga", 0.4076, 0.1731, 0.8293], ["O", 0.352, 0.8832, 0.0668], ["Ga", 0.329, 0.8608, 0.222], ["Ga", 0.5111, 0.3737, 0.4069], ["Ga", 0.4025, 0.5955, 0.2583], ["O", 0.2102, 0.8354, 0.316], ["O", 0.6563, 0.7429, 0.839], ["Ga", 0.3851, 0.5051, 0.7604], ["O", 0.7642, 0.5936, 0.4124], ["O", 0.989, 0.2392, 0.3804], ["O", 0.2786, 0.6134, 0.7844], ["O", 0.9617, 0.3864, 0.1121], ["O", 0.2012, 0.724, 0.998], ["Zn", 0.1583, 0.4937, 0.3224]]}, "run_times": ["r²SCAN and HSE06 on the channel's crystal in our DFT code (4 atoms): 11 s on 16 vCPUs (Intel Xeon).", "melt, quench and vibrations of the glass with PET-MAD, 6 runs (132 atoms): 1,485 to 2,927 s each on 4 vCPUs (AMD EPYC, Intel Xeon).", "r²SCAN relaxation of the glass in our DFT code, 6 runs (132 atoms): 307 to 552 s each on 16 vCPUs (Intel Xeon).", "levels of the glass in our DFT code, once with HSE06 and twice with dielectric-dependent PBE0, 6 runs (132 atoms): 483 to 1,425 s each on 16 vCPUs (AMD EPYC, Intel Xeon).", "melt and quench of the insulator on the channel with PET-MAD, 10 runs (309 atoms): 1,252 to 4,178 s each on 16 vCPUs (AMD EPYC, Intel Xeon).", "r²SCAN relaxation of the stack in our DFT code, 10 runs (399 atoms): 304 to 793 s each on 16 vCPUs (AMD EPYC, Intel Xeon)."]}